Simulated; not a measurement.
{"formula": "MgTi2O2(PO4)2", "space_group": "P2_1/c", "property": "orbital make-up of the electronic states", "method": {"name": "r²SCAN, with Löwdin's projections of the states", "program": "our DFT code", "known_error": "In our tests on 61 crystals, our DFT code and VASP agreed within 0.05 eV on a centre and 1 point on a share nine times in ten, but another choice of orbitals often changes a share by 10 to 60% of itself, and typically moves a centre by 0.1 eV, or by 0.3 for an early metal's d and 0.7 for a metal's p."}, "notes": ["Our DFT code projects the states on free atoms' orbitals, made orthogonal by Löwdin's method, and our own script averages over energy, so counts and shares are approximate.", "A shell's centre is the mean energy of the middle 80% of its filled states, over all its element's atoms, and its marks are the means around their 10% and 90% points. Its count includes its share of the bonds, so a formally empty shell has one too.", "What a shell has below the lowest energy that is counted, as in the 2s bands of N, O and F, is left out, so its count can be short.", "Energies are from the valence-band top, and states are counted down to −12 eV. A shell may have gaps between its marks, so its centre is a mean and needn't be a level. Weight in a distant band can pull a mark far out, and the centre too.", "The shares of the highest filled and the lowest empty state are means over any states that are degenerate with them. Those within 0.3 eV can differ, since a flatter band nearby can outweigh that state.", "The rest of the states lies in shells that aren't named, such as most elements' outer s, or in no orbital, as between the atoms. Most metals' empty p shells aren't projected on, so their neighbours' counts and shares take in part of that weight.", "The remaining notes are on the crystal's structure and ground state.", "In a wide-gap oxide of Ti, V, Nb, Ta, Mo or W, the gap in r²SCAN is typically 0 to 15% below the measured edge of absorption, by our tests."], "values": {"filled_shells": {"Ti 3d": {"electrons_per_atom": 2.0, "centre_eV": -3.01, "lower_mark_eV": -6.2, "upper_mark_eV": -1.0}, "P 3p": {"electrons_per_atom": 1.0, "centre_eV": -5.27, "lower_mark_eV": -6.2, "upper_mark_eV": -2.5}, "O 2p": {"electrons_per_atom": 5.0, "centre_eV": -2.66, "lower_mark_eV": -6.2, "upper_mark_eV": -0.5}}, "shares_within_0.3_eV_of_the_valence_band_top_percent": {"O 2p": 96, "Ti 3d": 2, "the rest": 1}, "shares_within_0.3_eV_of_the_conduction_band_bottom_percent": {"Ti 3d": 84, "O 2p": 11, "P 3p": 2, "the rest": 3}, "shares_of_the_highest_filled_state_percent": {"O 2p": 97, "Ti 3d": 2, "the rest": 1}, "shares_of_the_lowest_empty_state_percent": {"Ti 3d": 85, "O 2p": 7, "P 3p": 5, "the rest": 3}}, "structure": {"cell": {"a": 7.359, "b": 7.405, "c": 7.321, "beta": 119.47}, "sites": [["Mg", "2a", 0, 0, 0], ["Ti", "4e", 0.2664, 0.2225, 0.7929], ["P", "4e", 0.2443, 0.6216, 0.9948], ["O", "4e", 0.0593, 0.748, 0.4134], ["O", "4e", 0.2139, 0.0034, 0.3137], ["O", "4e", 0.2313, 0.1608, 1.0016], ["O", "4e", 0.259, 0.5083, 0.1768], ["O", "4e", 0.4431, 0.7335, 0.0719]], "relaxed_in": "r²SCAN", "starting_structure": "a calculated one from the Materials Project"}, "ground_state": {"method": "r²SCAN", "program": "our DFT code", "energy_above_hull_meV_per_atom": 0, "magnetic_order": "none"}, "run_times": {"this_property": ["Our DFT code, r²SCAN single point with density of states (30 atoms, 4×4×4 k-mesh, 648-point k-mesh for the density of states): 57 s on 16 vCPUs (AMD EPYC)."]}}